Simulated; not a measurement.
{"formula": "Cr2TeSe2", "space_group": "Immm", "property": "magnetic ground state among collinear orders", "method": {"name": "r²SCAN", "program": "dft", "known_error": "On metals of V to Ni other than oxides and halides in our tests, it told rightly whether a magnet has a net moment or is an antiferromagnet in 82 of 96, made strong magnets' net moments 14% too large on average, and gave moments to 13 of 22 that have no magnetic order. Its competing phases and elements may have used any of our builds. Put on one zero, their energies agreed within 0.13 meV per atom in nine of ten, but about one magnetic run in fifty ended in another state."}, "notes": ["The moments are spins alone, and a site's is that within a sphere whose radius is about 0.4 of its atom's shortest bond.", "The values with spin–orbit coupling rest on a further run, with no atom moved and the spins started along c. All the others leave it out.", "The polarisation is averaged over about 0.1 eV.", "Without a U, r²SCAN can turn an insulating sulfide or selenide with moments into a metal, as r²SCAN did GaV₄S₈ in our tests, though most such metals had no gap in HSE06 either.", "r²SCAN can give a metal moments that are too large, or that the real one lacks, and can choose the wrong order.", "r²SCAN's large moments on Cr made several metals' volumes over 5% too large in our tests."], "caution": "Some of these results are doubtful; see the notes after them.", "structure": {"cell": {"a": 3.759, "b": 5.042, "c": 12.216}, "sites": [["Cr", "4i", 0, 0, 0.1638], ["Te", "2b", 0, 0.5, 0.5], ["Se", "4j", 0.5, 0, 0.3033]], "relaxed_in": "r²SCAN", "starting_structure": "a calculated one from the Alexandria database"}, "values": {"magnetic_order": "ferromagnetic", "kind_of_order_is_decided_in_this_method": true, "net_moment_μB_per_formula_unit": 6.0, "magnetisation_T": 0.6, "site_moments_μB": {"Cr": 3.06, "Te": -0.16, "Se": -0.2}, "spin_polarisation_at_fermi_level_percent": 100, "whole_band_gap_of_the_insulating_spin_eV": 1.42, "with_spin_orbit": {"sizes_of_spin_moments_μB": {"Cr": 3.06, "Te": 0.16, "Se": 0.2}, "net_spin_moment_μB_per_formula_unit": 6.02}, "without_it_on_the_same_k_points": {"sizes_of_spin_moments_μB": {"Cr": 3.06, "Te": 0.16, "Se": 0.2}, "net_spin_moment_μB_per_formula_unit": 6.0}, "list_of_orders": [{"order": "parallel spins", "energy_meV_per_magnetic_atom": 0}, {"order": "spins opposed in none of the Cr–Cr pairs at 3.76 Å, none at 3.78 Å, all at 4.00 Å, none at 5.04 Å and all at 5.49 Å", "energy_meV_per_magnetic_atom": 25}, {"order": "spins opposed in all of the Cr–Cr pairs at 3.76 Å, half at 3.78 Å, none at 4.00 Å, none at 5.04 Å and all at 5.49 Å", "energy_meV_per_magnetic_atom": 61}, {"order": "spins opposed in none of the Cr–Cr pairs at 3.76 Å, half at 3.78 Å, all at 4.00 Å, all at 5.04 Å and all at 5.49 Å", "energy_meV_per_magnetic_atom": 66}]}, "ground_state": {"method": "r²SCAN", "program": "dft", "energy_above_hull_meV_per_atom": 114}, "notes_on_the_results": {"notes": ["By their coarse meshes of k-points, the list's energies can be several meV off.", "The pairs that Te or Se bridges at over 140° are Cr–Se–Cr at 5.04 Å (162°); and Cr–Te–Cr at 5.49 Å (180°).", "This is the lowest state found from 11 collinear starts. The list's distances and energies, per Cr, are from rougher runs with fewer k-points, on the structure relaxed from parallel spins. With the two compared states relaxed and with the full k-points, the best other state lies 24 meV per Cr higher. The list leaves out further states, from +72 up.", "It is a half-metal, with its gap in the minority spin."]}}